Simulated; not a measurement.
{"formula": "LaCo3B", "space_group": "Imma", "property": "magnetocrystalline anisotropy and orbital moments", "method": {"name": "r²SCAN with spin–orbit coupling, in the projected form, by second variation, summed by tetrahedra, without the spins' canting", "program": "dft", "known_error": "On 20 ferromagnetic metals in our tests, given their measured structures and orders, it had the measured easy direction for 16 and the anisotropy constant within a factor of two for 10, but another order can reverse its sign. r²SCAN has no unique form for spins that can tilt. On 60 random magnets with small cells, in the DFT code but with smearing, older PAW data and coarser k-meshes, the spin–orbit part in its multicollinear form, which we trust less, differed from the projected form's by a median of 21%, and had the other sign for 6."}, "notes": ["The anisotropy is for 0 K, and includes the dipolar energy. We haven't tested the orbital moments against measurements.", "An element's sites are numbered as they come in the structure.", "The remaining notes are on the crystal's structure and ground state.", "r²SCAN puts the magnetic metals Cr, Fe and Co too low in energy beside many of their compounds, so one that has been made can seem unstable, most of all where that element is among its competing phases.", "r²SCAN can give a metal moments that are too large, or that the real one lacks, and can choose the wrong order."], "caution": "Some of these results are doubtful; see the notes after them.", "structure": {"cell": {"a": 5.057, "b": 7.7, "c": 7.552}, "sites": [["La", "4e", 0, 0.25, 0.4134], ["Co", "4a", 0, 0, 0], ["Co", "8g", 0.25, 0.6005, 0.25], ["B", "4e", 0, 0.25, 0.9043]], "relaxed_in": "r²SCAN", "starting_structure": "a guess, made by putting other elements into another crystal's structure, and relaxing or resizing it with learned potentials"}, "values": {"anisotropy_constant_MJ_per_m3": 0.021, "anisotropy_energy_meV_per_magnetic_atom": 0.0033, "easy_axis": "a", "hard_axis": "b", "direction_is_clear_of_the_k_point_error": false, "spin_magnetisation_T": 0.58, "orbital_moments_μB": {"spins along a": {"La": -0.018, "Co1": 0.056, "Co2": 0.076, "B": -0.003}, "spins along c": {"La": -0.014, "Co1": 0.067, "Co2": 0.064, "B": -0.003}}}, "ground_state": {"method": "r²SCAN", "program": "dft", "energy_above_hull_meV_per_atom": 116, "magnetic_order": "ferromagnetic", "kind_of_order_is_decided_in_this_method": false}, "notes_on_the_results": {"notes": ["Spin–orbit coupling is added to the collinear state by second variation. In r²SCAN the spin moments within atomic spheres are La −0.15, Co1 1.53, Co2 1.41, B −0.06 μB.", "The easiest direction comes out as a. Spins along c cost 0.0033 meV per magnetic atom more, and along b, the hardest, 0.0117. The barrier between the first two is K = 0.021 MJ/m³, to within about 0.050 from the k-points and how they are summed. K is too near its error, so which direction is easier isn't settled.", "In meV per magnetic atom, the energy along c less that along a is made of +0.0150 from spin–orbit coupling in second variation with smearing, −0.0154 from removing the smearing and +0.0037 from the dipolar fields between the atoms (without a sample's shape). Half the change in each element's spin–orbit energy is La −0.0166, Co +0.0382, B +0.0002. That splits what two elements cause together equally between them, and would add up to the first part if second order were exact. Here the shares add up to +0.0218, which is far from it, so they are at best a rough guide to which element causes the anisotropy.", "Orbital moments are means over a site's atoms, projected on orthogonalised (Löwdin) atomic orbitals, in second variation, and positive where parallel to the atom's spin.", "The anisotropy field 2|K|/M would be 0.093 T and the hardness 0.28, but no field, magnetic hardness or energy product is given as a value, since K's sign isn't settled.", "The dipolar part is summed over the spin density of the run without spin–orbit coupling. It leaves out each atom's field on itself, taking an atom to be all the points that lie nearest to it. With touching spheres as the atoms, it would be +0.0038 meV per magnetic atom, in place of +0.0037.", "In its projected form, r²SCAN sees the spin density only along the direction that is being tested, so a tilt of the spins away from that direction has no exchange field. Symmetry lets the spins cant when they lie along some of these directions. The projected form leaves out the energy of that canting, which can exceed the whole anisotropy, and reverse its sign.", "The finest k-mesh has 2,880 points. The directions' energies are summed on it by tetrahedra, which have no smearing but converge more slowly with the k-mesh. The density, the spin and orbital moments and the elements' shares have a Gaussian smearing of 0.1 eV. The PAW data and the cutoff, of 561 eV, are the defaults of the DFT code.", "The remaining notes are on the crystal's structure and ground state.", "Learned potentials relaxed some other structures of this formula and put them higher, and DFT didn't calculate them, so one may still be lower.", "The magnetic order is undecided, since the lowest states are too close to rank with confidence."]}, "run_times": {"this_property": ["r²SCAN single point (10 atoms, 360 k-points, spin-polarised): 37 s on 4 vCPUs (Intel Xeon).", "NumPy and SciPy, dipolar sum over the spin density: 6 s on 4 vCPUs (Intel Xeon).", "r²SCAN single point with force-theorem magnetic anisotropy, continued from the converged state (10 atoms, 360 k-points, 2,880-point k-mesh for the non-self-consistent bands, spin-polarised): 5.6 min on 4 vCPUs (Intel Xeon).", "Together these used 25 vCPU-minutes."]}}